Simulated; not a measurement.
{"material": "amorphous B₃₂Ge₂₃Zr₂₃Si₂₂ oxide", "family": "silicate glasses and oxynitrides", "design": {"base": "B", "second": "Si", "second_percent": 22, "third": "Ge", "third_percent": 23, "fourth": "Zr", "fourth_percent": 23, "nitrogen": 0}, "nominal_atomic_percent": {"B": 11.27, "Ge": 8.1, "O": 64.79, "Si": 7.75, "Zr": 8.1}, "method": "One cell of this glass, which learned potentials quenched from the melt and DFT then relaxed. One cell's values scatter about the glass's. Springs kept the hot anions from pairing. So fast a quench leaves more disorder than a real glass has, and the composition may really crystallise or unmix. VASP then calculated the cells in r²SCAN+rVV10 at one k-point, without spin. A cell counts as relaxed if no force is over 0.15 eV/Å. A learned potential proposes how the ions follow a strain or a field, and directions in which it slides are pinned. That can leave one cell's modulus a fifth too high. The moduli are Voigt's averages, an upper bound. Neighbours are counted within 1.32 times the cation's usual distance to its three nearest anions, and their means are over the cations. The mean bond length averages each kind of bond's median. The formation energy is from the elements' crystals and molecules, whose runs had their own cutoff and k-meshes, with no correction. The electrons' responses are plain r²SCAN's. The spectrum is of independent electrons on a finer mesh, with the empty bands raised by HSE06's shift. Tauc's line is fitted where α is 30,000 to 200,000 per cm, and no gap is given where it ends well below the cells' lowest transitions. The index is at 633 nm, from ε∞ in a finite field, with that spectrum's dispersion.", "check_against_measurements": {"summary": "Against measurements on dense films and bulk glasses of oxides and oxynitrides, this method's mean error, and its root-mean-square error in a change, were: density 1% low and 5% (45 cases); Young's modulus 18% low and 21% (29 cases); index 1% high and 3% (34 cases); dielectric constant κ 3% low and 37% (76 cases); Tauc gap 13% low and 23% (31 cases, and 1 with no value). Over amorphous materials of all sorts, they were 1% high and 2% for 50 bond lengths, and 1% high and 13% for 53 coordination numbers. No formation energy or thermal conductivity was compared.", "properties": {"density": {"bar": "met", "least_change_taken_as_resolved": "12%"}, "Young's modulus": {"bar": "missed, with an error in a change of 21% (23% among films), against a bar of 11% and 64% for predicting no change", "least_change_taken_as_resolved": "26%"}, "refractive index": {"bar": "missed, with an error in a change of 4.1% among films, against a bar of 3.5% and 19% for predicting no change", "least_change_taken_as_resolved": "7%"}, "dielectric constant κ": {"bar": "missed, with an error in a change of 37% (45% among films), against a bar of 15% and 90% for predicting no change", "least_change_taken_as_resolved": "57%"}, "Tauc gap": {"bar": "missed, with an error in a change of 23%, against a bar of 9% and 39% for predicting no change", "least_change_taken_as_resolved": "26%"}, "mean bond length": {"bar": "missed, with an error in a change of 2.7% among films, against a bar of 2% and 22% for predicting no change", "least_change_taken_as_resolved": "4%"}, "mean coordination number": {"bar": "missed, with an error in a change of 13% (15% among films), against a bar of 10% and 69% for predicting no change", "least_change_taken_as_resolved": "17%"}}}, "atoms_in_the_cell": {"B": 12, "Ge": 8, "O": 66, "Si": 8, "Zr": 8}, "density_g_per_cm3": 3.29, "youngs_modulus_gpa": 59.42, "mean_coordination": 4.222, "mean_bond_length_angstrom": 1.764, "formation_energy_ev_per_atom": -2.689, "bulk_modulus_gpa": 39.734, "shear_modulus_gpa": 23.754, "failures": [], "structure_from_the_learned_potential": {"cubic_cell_side_angstrom": 11.137, "positions_angstrom": {"B": [[9.576, 10.683, 7.526], [3.131, 0.289, 5.736], [5.017, 4.274, 5.742], [11.061, 8.108, 9.29], [6.266, 2.978, 7.647], [9.99, 1.411, 1.942], [4.257, 5.883, 1.355], [10.907, 4.574, 6.097], [10.337, 10.86, 3.746], [6.705, 5.89, 1.62], [9.642, 3.51, 4.273], [8.284, 1.552, 7.669]], "Ge": [[7.287, 2.168, 10.085], [2.745, 5.068, 10.201], [2.896, 8.042, 8.828], [5.287, 9.589, 4.964], [8.462, 4.858, 10.857], [1.869, 7.365, 2.33], [3.082, 2.194, 9.718], [8.924, 6.303, 8.134]], "O": [[8.662, 2.56, 4.19], [5.987, 1.089, 4.288], [4.971, 3.559, 4.601], [2.165, 0.373, 1.812], [10.527, 2.41, 1.223], [7.009, 5.821, 0.2], [7.248, 2.189, 6.989], [10.418, 8.414, 10.384], [7.843, 7.4, 9.197], [6.108, 9.304, 9.16], [10.77, 10.804, 8.06], [2.081, 0.241, 6.567], [9.782, 5.328, 0.694], [0.554, 8.199, 6.209], [5.183, 9.017, 3.317], [9.054, 10.733, 4.184], [8.086, 6.94, 6.746], [6.046, 8.141, 0.874], [5.434, 6.786, 8.138], [10.036, 4.391, 3.283], [4.175, 5.649, 11.116], [4.579, 10.245, 0.889], [0.151, 9.958, 4.14], [4.59, 5.571, 5.763], [1.406, 4.528, 11.104], [6.738, 0.756, 10.956], [3.995, 8.115, 10.181], [3.743, 10.248, 5.353], [10.272, 3.548, 5.505], [10.305, 5.337, 7.086], [10.698, 0.779, 2.946], [3.247, 6.343, 2.11], [3.354, 9.689, 8.302], [8.686, 1.041, 1.69], [3.564, 1.505, 5.282], [6.168, 2.966, 9.003], [8.681, 10.149, 0.023], [1.999, 8.771, 1.31], [5.429, 5.631, 1.993], [6.726, 10.158, 5.82], [7.675, 6.107, 2.494], [3.309, 2.277, 0.313], [1.138, 8.636, 8.856], [9.67, 8.339, 1.691], [10.228, 7.452, 4.232], [10.547, 7.119, 8.5], [6.915, 10.376, 2.007], [0.056, 10.394, 0.725], [1.827, 3.015, 2.38], [5.401, 8.074, 5.985], [3.365, 3.834, 9.14], [1.549, 1.665, 9.125], [7.876, 3.261, 0.132], [0.553, 6.236, 2.094], [5.462, 3.766, 6.94], [2.333, 10.52, 10.499], [8.653, 4.848, 9.115], [4.149, 1.887, 2.701], [1.743, 7.905, 3.969], [8.771, 9.629, 7.585], [8.993, 0.721, 6.835], [1.053, 5.008, 5.874], [3.08, 7.28, 7.101], [8.54, 1.598, 8.978], [2.119, 6.342, 9.131], [4.236, 0.994, 9.164]], "Si": [[1.688, 10.307, 0.844], [4.665, 2.006, 4.207], [9.996, 9.332, 0.489], [0.326, 8.417, 4.624], [2.805, 1.871, 1.804], [4.624, 6.842, 6.742], [5.623, 9.415, 1.796], [7.767, 0.013, 0.898]], "Zr": [[0.966, 6.546, 7.137], [1.581, 10.94, 8.411], [6.004, 7.386, 10.134], [0.356, 4.083, 1.606], [4.492, 10.337, 10.021], [9.63, 6.551, 2.585], [7.835, 0.906, 4.926], [7.106, 8.587, 7.418]]}}, "structure_relaxed_by_dft": {"cubic_cell_side_angstrom": 11.115, "positions_angstrom": {"B": [[9.562, 10.629, 7.54], [3.069, 0.282, 5.713], [5.009, 4.265, 5.721], [11.046, 8.066, 9.32], [6.301, 2.997, 7.629], [10.001, 1.396, 1.879], [4.257, 5.884, 1.352], [10.839, 4.573, 6.075], [10.313, 10.842, 3.719], [6.686, 5.873, 1.645], [9.589, 3.492, 4.249], [8.327, 1.56, 7.664]], "Ge": [[7.299, 2.161, 10.074], [2.758, 5.085, 10.167], [2.874, 8.056, 8.789], [5.259, 9.585, 4.967], [8.449, 4.846, 10.871], [1.863, 7.381, 2.325], [3.104, 2.209, 9.682], [8.906, 6.267, 8.129]], "O": [[8.627, 2.522, 4.142], [5.949, 1.061, 4.305], [4.942, 3.54, 4.587], [2.141, 0.401, 1.791], [10.538, 2.419, 1.188], [6.991, 5.798, 0.222], [7.297, 2.211, 6.982], [10.443, 8.242, 10.473], [7.804, 7.347, 9.187], [6.092, 9.252, 9.132], [10.717, 10.783, 8.155], [1.997, 0.229, 6.525], [9.769, 5.344, 0.723], [0.593, 8.236, 6.232], [5.17, 9.018, 3.316], [9.022, 10.719, 4.152], [8.025, 6.874, 6.739], [5.983, 8.088, 0.883], [5.379, 6.736, 8.131], [10.018, 4.381, 3.279], [4.2, 5.671, 11.074], [4.571, 10.238, 0.877], [0.148, 9.949, 4.138], [4.567, 5.56, 5.738], [1.432, 4.549, 11.092], [6.733, 0.705, 10.879], [3.966, 8.121, 10.154], [3.705, 10.218, 5.355], [10.159, 3.559, 5.51], [10.264, 5.332, 7.092], [10.679, 0.776, 2.911], [3.234, 6.362, 2.074], [3.342, 9.702, 8.261], [8.724, 0.989, 1.558], [3.512, 1.497, 5.255], [6.193, 2.98, 8.988], [8.654, 10.028, 11.087], [1.984, 8.783, 1.302], [5.41, 5.598, 2.015], [6.706, 10.148, 5.822], [7.66, 6.11, 2.516], [3.317, 2.305, 0.298], [1.129, 8.645, 8.909], [9.679, 8.376, 1.785], [10.233, 7.428, 4.29], [10.512, 7.146, 8.458], [6.921, 10.326, 1.97], [0.048, 10.38, 0.657], [1.844, 3.037, 2.382], [5.382, 8.067, 5.989], [3.383, 3.854, 9.1], [1.56, 1.686, 9.098], [7.853, 3.247, 0.168], [0.549, 6.248, 2.112], [5.494, 3.77, 6.908], [2.357, 10.543, 10.467], [8.679, 4.813, 9.135], [4.153, 1.866, 2.679], [1.76, 7.91, 3.972], [8.779, 9.557, 7.544], [8.999, 0.691, 6.834], [1.004, 5.014, 5.83], [3.053, 7.284, 7.064], [8.576, 1.604, 8.978], [2.102, 6.341, 9.092], [4.264, 1.013, 9.124]], "Si": [[1.681, 10.315, 0.816], [4.631, 1.992, 4.195], [9.988, 9.271, 0.5], [0.347, 8.421, 4.645], [2.808, 1.886, 1.786], [4.593, 6.825, 6.722], [5.601, 9.39, 1.784], [7.768, 11.069, 0.834]], "Zr": [[0.949, 6.536, 7.117], [1.558, 10.936, 8.398], [5.955, 7.322, 10.114], [0.369, 4.098, 1.609], [4.505, 10.329, 9.983], [9.614, 6.554, 2.627], [7.804, 0.888, 4.939], [7.092, 8.549, 7.4]]}}, "run_times": ["melt and quench on the learned potential PET-MAD-S 1.6 (with VASP's single points, to correct its pressure), 6 runs (97 to 102 atoms): 7,287 to 10,013 s each on 4 vCPUs (AMD EPYC).", "r²SCAN+rVV10 relaxation in VASP, 6 runs (97 to 102 atoms): 412 to 812 s each on 16 vCPUs (AMD EPYC, Intel Xeon).", "r²SCAN response to a field in VASP, 4 runs (97 to 102 atoms): 900 to 2,830 s each on 16 vCPUs (AMD EPYC, Intel Xeon).", "r²SCAN+rVV10 force constants in VASP, 4 runs (97 to 102 atoms): 979 to 1,333 s each on 16 vCPUs (AMD EPYC, Intel Xeon).", "r²SCAN+rVV10 elastic constants in VASP, 6 runs (97 to 102 atoms): 1,388 to 2,001 s each on 16 vCPUs (AMD EPYC, Intel Xeon).", "HSE06 levels in VASP, 4 runs (97 to 102 atoms): 154 to 244 s each on 16 vCPUs (AMD EPYC, Intel Xeon).", "r²SCAN optical spectrum in VASP, 4 runs (97 to 102 atoms): 602 to 935 s each on 16 vCPUs (AMD EPYC)."]}